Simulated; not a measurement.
{"material": "amorphous SiO₂/largely crystalline HfO₂ with an oxide layer of 50% Ba and 50% V", "family": "dipole layers between amorphous silica and largely crystalline hafnia", "design": {"dopant": "Ba", "codopant": "V", "share": 50}, "added_cations_1e14_per_cm2": {"Ba": 3.63, "V": 3.63}, "method": "Learned potentials made this structure. NEP89 quenched the two films, and PET-MAD relaxed them, and then, with every mass set to 25 u, melted the middle of the stack at 5000 K, held it at 3200 K for 4.5 ps, cooled it to 1400 K in 9 ps and then to 100 K, and relaxed it. r²SCAN at 500 eV (PAW, Γ point, dipole correction) then relaxed it for up to 12 steps, towards 0.12 eV/Å. Atoms tagged 0 stayed where the potentials put them, and those tagged 2 moved as one body. The undoped stacks' and crystalline oxides' values were calculated beforehand in the DFT code, with the same PAW files. A threshold shift is the vacuum step of a blank, which is the same stack with a layer of HfO₂, less this stack's.", "check_against_measurements": "This method missed its check: for six elements, differences between mean shifts were 0.32 V off, where 0.25 was allowed and predicting no change gives 0.44. That supports a large change's direction, and not its size. The other quantities are unchecked. No measured shift was compared for Ba. No measured shift was compared for V.", "limits": "There is no silicon channel, gate metal or fixed charge, and the layer was put at the interface by hand. The potentials have no explicit long-range electrostatics. PET-MAD's energies favour large dipoles more than r²SCAN's do, so it probably exaggerates differences between layers. The slab's free faces can set its gap. The melt's height is fixed by an assumed volume for each oxide, which the added thickness mostly repeats.", "note": "This is one small glass. Its step scatters from glass to glass by 0.6 to 1.2 V, depending on the layer, so only the mean of many is a prediction. A state's shares are as the DFT code divides it among the atoms, and another division would give other shares.", "zero_of_the_shifts": "The blank only adds HfO₂ to HfO₂, which should shift nothing, yet its vacuum step lies 0.26 ± 0.05 V from that of the stack with no layer, for an unknown cause. So the zero of these shifts is unsure by about that much, and those from the blank were mostly more negative than the measured ones.", "threshold_shift_of_all_cells_V": {"mean": -0.621, "standard_error": 0.083, "cells": 127, "mean_from_the_stack_with_no_layer": -0.362}, "r2SCAN": {"vacuum_step_hafnia_less_silica_eV": -0.788, "slab_gap_eV": 1.978, "highest_filled_state_shares": {"O": 0.95, "Si": 0.0, "Hf": 0.03, "Ba": 0.01, "V": 0.01}, "lowest_empty_state_shares": {"O": 0.28, "Si": 0.01, "Hf": 0.01, "Ba": 0.0, "V": 0.7}, "threshold_shift_V": -0.8, "largest_force_left_eV_per_angstrom": 0.087, "dopants": {"Ba": {"effective_coordination_number": 5.68, "oxygen_bond_angstrom": 2.718, "share_of_its_oxygens_on_Si": 0.56, "share_of_its_oxygens_on_Hf": 0.22}, "V": {"effective_coordination_number": 3.98, "oxygen_bond_angstrom": 1.742, "share_of_its_oxygens_on_Si": 0.47, "share_of_its_oxygens_on_Hf": 0.24}}, "Si_O_Si_bridges": 41, "oxygens_on_one_Si": 14, "O_O_bonds": 0}, "structure_from_the_learned_potentials": {"cell_angstrom": [10.5, 10.5, 30.0], "elements": "O Si O O Si O O O O O O O Si Si O O Si Si O O Si O O O O O O Si Si O Si Si O Si Si Si O Si O O O Si Si O O O O O Si Si O O Si Si O O O O O O Si O O O O Si O O O O Si O O O O Hf O O Hf O O O O O O O Hf O O O O O O Hf O O O O Hf O O O Hf Hf O O Hf Hf O O O O O O O O Hf O Hf O Hf Hf O Hf O Hf O Hf O Hf Hf O Hf O O Hf O Hf Hf O O Hf O Hf Ba Ba V O O Ba V O O O O O O V O V O O O Ba O O", "tags": "1110101000100111000001001001111110110001010111110001001000010100101100101222221122111122212121221122121111222111111212221222212121112121222112111111111111111111111111", "positions_angstrom": [[1.709, 3.673, 10.036], [2.194, 9.108, 11.85], [9.256, 9.585, 12.414], [10.174, 3.996, 5.337], [4.673, 2.448, 11.046], [6.128, 1.006, 5.815], [8.703, 1.647, 11.639], [4.032, 7.667, 8.438], [0.287, 7.834, 7.653], [8.171, 8.088, 8.003], [0.235, 0.722, 17.192], [9.475, 1.37, 5.728], [5.433, 10.312, 6.709], [3.214, 3.67, 9.52], [2.546, 8.178, 10.565], [9.858, 8.52, 10.017], [9.619, 8.668, 8.403], [2.504, 10.096, 6.971], [2.319, 4.42, 5.716], [2.261, 8.677, 6.169], [0.765, 8.012, 6.109], [6.798, 7.361, 10.039], [1.303, 0.606, 6.598], [10.314, 9.224, 5.498], [9.36, 6.847, 12.181], [5.412, 8.695, 6.392], [7.575, 3.194, 5.639], [3.779, 7.207, 16.073], [8.058, 0.174, 12.256], [5.956, 1.728, 10.393], [6.153, 8.618, 10.95], [9.24, 2.04, 10.129], [9.505, 3.697, 9.961], [4.936, 7.294, 7.134], [4.634, 8.535, 13.729], [1.621, 1.538, 17.137], [6.409, 2.52, 7.941], [6.594, 1.3, 9.003], [6.242, 6.45, 7.581], [4.485, 4.021, 10.499], [8.523, 5.543, 8.561], [9.855, 8.258, 11.656], [10.264, 0.127, 6.382], [8.189, 1.284, 9.197], [5.449, 0.328, 17.035], [2.064, 0.154, 11.384], [5.704, 8.248, 12.51], [7.162, 9.888, 11.09], [9.132, 2.937, 6.046], [0.816, 5.0, 5.969], [6.099, 10.469, 8.192], [4.822, 9.272, 10.239], [6.217, 2.586, 6.316], [9.75, 4.507, 8.435], [3.248, 8.997, 13.045], [9.269, 3.171, 7.65], [0.504, 5.069, 7.567], [4.152, 6.164, 6.258], [0.719, 6.55, 5.405], [1.048, 2.433, 12.232], [3.755, 4.588, 6.488], [2.854, 5.892, 16.327], [2.544, 9.824, 8.563], [3.454, 4.271, 8.052], [0.852, 8.403, 12.373], [7.463, 6.754, 8.574], [3.637, 3.787, 14.752], [0.22, 1.394, 9.887], [3.888, 0.28, 6.568], [4.923, 3.544, 5.99], [3.495, 8.793, 9.431], [9.679, 10.195, 7.845], [3.797, 9.737, 18.6], [2.827, 2.424, 22.643], [0.101, 2.415, 22.838], [4.231, 7.665, 23.133], [2.859, 0.667, 24.594], [8.11, 0.667, 24.594], [10.323, 4.444, 19.208], [4.884, 9.632, 14.941], [0.095, 5.912, 22.842], [8.105, 4.166, 24.608], [1.578, 3.942, 20.163], [2.871, 0.686, 16.42], [4.108, 0.632, 20.867], [1.159, 4.802, 14.398], [9.478, 4.162, 23.133], [2.855, 4.164, 24.603], [0.42, 0.66, 24.652], [1.684, 3.035, 16.534], [2.818, 5.91, 22.646], [6.878, 2.203, 18.751], [8.068, 5.91, 22.648], [7.785, 6.007, 20.563], [8.077, 2.426, 22.647], [0.101, 9.41, 22.834], [9.085, 9.642, 18.994], [3.69, 7.699, 20.719], [1.568, 2.415, 24.225], [8.107, 7.663, 24.598], [1.136, 9.162, 19.426], [5.666, 7.67, 24.663], [5.264, 7.562, 19.175], [0.097, 0.575, 19.444], [9.679, 2.416, 19.293], [9.26, 4.286, 20.974], [4.231, 4.166, 23.132], [6.819, 2.418, 24.23], [5.347, 9.414, 22.841], [6.536, 6.088, 18.911], [9.25, 0.618, 21.045], [1.901, 1.612, 18.732], [9.186, 7.746, 20.936], [3.935, 4.108, 21.085], [6.794, 4.117, 20.472], [0.416, 7.663, 24.658], [5.715, 4.14, 18.756], [5.671, 0.666, 24.655], [9.483, 7.661, 23.13], [5.664, 4.166, 24.662], [7.778, 9.397, 20.569], [4.236, 0.668, 23.129], [2.855, 7.663, 24.6], [6.815, 5.915, 24.233], [5.352, 2.419, 22.84], [8.01, 2.382, 20.488], [5.344, 5.918, 22.847], [2.738, 9.605, 20.488], [2.825, 9.413, 22.645], [2.762, 5.68, 20.417], [10.193, 7.779, 18.867], [6.76, 0.709, 20.763], [1.567, 9.41, 24.225], [8.546, 5.169, 15.016], [8.077, 9.413, 22.646], [2.857, 2.401, 20.46], [0.413, 4.162, 24.659], [9.488, 0.662, 23.128], [6.817, 9.415, 24.227], [1.531, 0.727, 20.936], [1.113, 6.264, 19.336], [1.563, 5.91, 24.229], [6.576, 7.661, 20.869], [5.474, 0.758, 19.162], [8.366, 10.419, 16.41], [0.158, 7.18, 14.845], [1.601, 1.814, 10.869], [4.108, 5.652, 18.986], [9.916, 8.027, 16.996], [9.564, 4.31, 12.752], [3.994, 9.886, 16.71], [6.358, 9.341, 19.032], [4.47, 2.137, 12.542], [9.079, 6.045, 19.041], [7.409, 0.47, 13.662], [9.641, 4.202, 17.316], [8.256, 2.544, 15.562], [8.264, 4.067, 16.26], [4.383, 7.135, 14.554], [2.34, 4.355, 15.499], [2.809, 8.536, 16.183], [3.412, 1.985, 9.958], [6.608, 4.212, 16.956], [5.588, 1.948, 14.708], [4.342, 2.548, 18.998], [4.909, 7.689, 17.138]]}, "structure_after_r2SCAN": {"cell_angstrom": [10.5, 10.5, 30.0], "elements": "O Si O O Si O O O O O O O Si Si O O Si Si O O Si O O O O O O Si Si O Si Si O Si Si Si O Si O O O Si Si O O O O O Si Si O O Si Si O O O O O O Si O O O O Si O O O O Si O O O O Hf O O Hf O O O O O O O Hf O O O O O O Hf O O O O Hf O O O Hf Hf O O Hf Hf O O O O O O O O Hf O Hf O Hf Hf O Hf O Hf O Hf O Hf Hf O Hf O O Hf O Hf Hf O O Hf O Hf Ba Ba V O O Ba V O O O O O O V O V O O O Ba O O", "tags": "1110101000100111000001001001111110110001010111110001001000010100101100101222221122111122212121221122121111222111111212221222212121112121222112111111111111111111111111", "positions_angstrom": [[1.786, 3.674, 10.124], [2.254, 9.175, 11.781], [9.187, 9.547, 12.417], [10.174, 3.996, 5.337], [4.654, 2.389, 10.993], [6.128, 1.006, 5.815], [8.768, 1.617, 11.564], [4.032, 7.667, 8.438], [0.287, 7.834, 7.653], [8.171, 8.088, 8.003], [0.411, 0.878, 16.786], [9.475, 1.37, 5.728], [5.433, 10.312, 6.709], [3.265, 3.667, 9.517], [2.557, 8.167, 10.542], [9.88, 8.591, 10.003], [9.619, 8.668, 8.403], [2.504, 10.096, 6.971], [2.319, 4.42, 5.716], [2.261, 8.677, 6.169], [0.765, 8.012, 6.109], [6.808, 7.351, 10.013], [1.303, 0.606, 6.598], [10.314, 9.224, 5.498], [9.516, 6.85, 12.086], [5.412, 8.695, 6.392], [7.575, 3.194, 5.639], [3.796, 7.327, 15.863], [8.061, 0.19, 12.154], [6.002, 1.731, 10.414], [6.194, 8.648, 10.859], [9.286, 2.031, 10.063], [9.565, 3.695, 9.936], [4.936, 7.294, 7.134], [4.733, 8.557, 13.578], [1.816, 1.659, 16.71], [6.409, 2.52, 7.941], [6.594, 1.3, 9.003], [6.242, 6.45, 7.581], [4.524, 3.993, 10.51], [8.523, 5.543, 8.561], [9.901, 8.304, 11.622], [10.264, 0.127, 6.382], [8.2, 1.308, 9.147], [5.626, 0.474, 16.707], [2.184, 0.193, 11.249], [5.818, 8.255, 12.404], [7.206, 9.92, 10.947], [9.132, 2.937, 6.046], [0.816, 5.0, 5.969], [6.099, 10.469, 8.192], [4.837, 9.29, 10.198], [6.217, 2.586, 6.316], [9.75, 4.507, 8.435], [3.342, 9.04, 12.928], [9.269, 3.171, 7.65], [0.504, 5.069, 7.567], [4.152, 6.164, 6.258], [0.719, 6.55, 5.405], [0.994, 2.33, 12.213], [3.755, 4.588, 6.488], [2.822, 6.03, 16.072], [2.544, 9.824, 8.563], [3.454, 4.271, 8.052], [0.876, 8.592, 12.337], [7.463, 6.754, 8.574], [3.937, 4.133, 14.414], [0.272, 1.411, 9.807], [3.888, 0.28, 6.568], [4.923, 3.544, 5.99], [3.499, 8.8, 9.418], [9.679, 10.195, 7.845], [3.947, 9.942, 18.268], [3.05, 2.619, 22.237], [0.325, 2.611, 22.431], [4.455, 7.86, 22.727], [3.083, 0.862, 24.188], [8.334, 0.863, 24.188], [10.537, 4.625, 18.8], [5.045, 9.674, 14.733], [0.318, 6.107, 22.436], [8.328, 4.362, 24.202], [1.786, 4.138, 19.764], [3.058, 0.789, 16.037], [4.312, 0.832, 20.482], [1.4, 4.92, 13.945], [9.702, 4.358, 22.727], [3.079, 4.359, 24.197], [0.644, 0.856, 24.246], [1.897, 3.12, 16.02], [3.042, 6.105, 22.24], [7.068, 2.39, 18.38], [8.292, 6.105, 22.241], [8.012, 6.177, 20.162], [8.301, 2.621, 22.241], [0.325, 9.606, 22.428], [9.268, 9.836, 18.606], [3.896, 7.882, 20.349], [1.792, 2.61, 23.819], [8.331, 7.858, 24.192], [1.321, 9.344, 19.065], [5.89, 7.865, 24.257], [5.472, 7.725, 18.869], [0.292, 0.766, 19.024], [9.876, 2.606, 18.9], [9.483, 4.483, 20.567], [4.455, 4.362, 22.726], [7.043, 2.613, 23.824], [5.571, 9.61, 22.435], [6.736, 6.265, 18.537], [9.467, 0.804, 20.641], [2.079, 1.831, 18.3], [9.407, 7.932, 20.523], [4.156, 4.294, 20.667], [7.011, 4.299, 20.102], [0.64, 7.859, 24.252], [5.89, 4.321, 18.423], [5.894, 0.862, 24.249], [9.706, 7.856, 22.724], [5.888, 4.362, 24.256], [7.98, 9.591, 20.18], [4.46, 0.863, 22.723], [3.079, 7.858, 24.194], [7.038, 6.111, 23.827], [5.576, 2.614, 22.434], [8.221, 2.563, 20.093], [5.568, 6.113, 22.44], [2.922, 9.804, 20.113], [3.049, 9.609, 22.238], [2.954, 5.867, 20.027], [10.389, 7.967, 18.51], [6.969, 0.893, 20.387], [1.791, 9.606, 23.819], [8.695, 5.586, 14.818], [8.301, 9.609, 22.24], [3.053, 2.594, 20.042], [0.637, 4.357, 24.253], [9.712, 0.858, 22.722], [7.041, 9.61, 23.821], [1.737, 0.937, 20.513], [1.318, 6.457, 18.938], [1.787, 6.106, 23.823], [6.8, 7.835, 20.511], [5.674, 0.94, 18.797], [8.562, 10.421, 16.007], [0.422, 7.262, 14.642], [1.625, 1.843, 10.836], [4.303, 5.835, 18.605], [10.037, 8.239, 16.651], [9.585, 4.313, 12.69], [4.177, 9.988, 16.41], [6.531, 9.512, 18.676], [4.314, 2.015, 12.449], [9.286, 6.212, 18.621], [7.382, 0.531, 13.529], [9.852, 4.336, 16.904], [8.429, 2.966, 14.936], [8.419, 4.345, 15.9], [4.46, 7.163, 14.379], [2.531, 4.506, 15.094], [2.867, 8.676, 15.898], [3.468, 1.986, 9.812], [6.764, 4.378, 16.606], [5.671, 2.133, 14.548], [4.531, 2.722, 18.587], [4.947, 7.883, 16.874]]}, "run_times": ["melt and quench of 2 cells with the learned potential PET-MAD, 64 runs (166 atoms): 2,913 to 5,235 s each on 4 vCPUs (AMD EPYC, Intel Xeon).", "r²SCAN relaxation, 128 runs (166 atoms): 122 to 1,188 s each on 16 vCPUs (AMD EPYC, Intel Xeon).", "HSE06 single point, 4 runs (166 atoms): 581 to 1,053 s each on 16 vCPUs (AMD EPYC)."]}